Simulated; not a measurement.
{"formula": "Cs4SrH6", "space_group": "R-3c", "property": "relaxed structure and formation energy", "method": {"name": "r²SCAN+rVV10", "program": "dft"}, "notes": ["A learned potential took the relaxation's first steps, and DFT finished it. No distortion of lower symmetry was looked for, except any that an order of spins or orbitals brings, so the crystal may be unstable against one.", "The hull is built from a list of measured and predicted phases of these elements, in the same method. Most of those were relaxed by a learned potential and then loosely by DFT, which in a few left the potential's cell as it was.", "The formation energy leaves out zero-point energy, which matters with so much hydrogen.", "A label such as Cs1 counts that element's sites, in the structure's order.", "The formation energy is relative to bcc Cs, fcc Sr (ferromagnetic in r²SCAN+rVV10, unlike the real metal; the moments lower that metal by about 8 meV per Sr atom) and H₂ molecules.", "Our list of phases has no other structure of this formula, so none was compared.", "The gap in r²SCAN+rVV10 is typically 20 to 30% too narrow, by our tests."], "structure": {"cell": {"a": 11.797, "c": 14.938}, "sites": [["Cs", "6a", 0, 0, 0.25], ["Cs", "18e", 0.3604, 0, 0.25], ["Sr", "6b", 0, 0, 0], ["H", "36f", 0.0198, 0.1783, 0.4029]], "relaxed_in": "r²SCAN+rVV10", "before_relaxation": {"source": "a calculated one from the Alexandria database", "space_group": "R-3c", "cell": {"a": 11.961, "c": 14.965}, "sites": [["Cs", "6a", 0, 0, 0.25], ["Cs", "18e", 0.3605, 0, 0.25], ["Sr", "6b", 0, 0, 0], ["H", "36f", 0.0203, 0.1771, 0.4026]]}}, "values": {"formation_energy_eV_per_atom": -0.372, "energy_above_hull_meV_per_atom": 34, "cohesive_energy_eV_per_atom": 2.11, "band_gap_eV": 3.31, "gap_is_direct": false, "least_direct_gap_eV": 3.34, "density_g_per_cm3": 3.46, "volume_Å3_per_atom": 27.28, "magnetic_order": "none", "dimensions_of_bonding": 3, "is_polar": false, "nearest_neighbours_Å": {"Sr–H": 2.47, "Cs–H": 3.03}, "neighbours": {"Cs1": "6 H at 3.03 Å [distorted CsH₆ trigonal prism]", "Cs2": "8 H (2 at 3.22, 4 at 3.23 and 2 at 3.34 Å)", "Sr": "6 H at 2.47 Å [SrH₆ octahedron]", "H": "1 Sr at 2.47 Å and 5 Cs at 3.03 to 3.34 Å"}, "shortest_distances_of_other_pairs_Å": {"Cs–Sr": 3.73}, "lowest_mixture_of_other_formulas": [{"formula": "CsH", "space_group": "Pm-3m", "share_of_atoms": 0.727, "formation_energy_eV_per_atom": -0.3, "structure_is_from": "the Materials Project"}, {"formula": "SrH2", "space_group": "Pnma", "share_of_atoms": 0.273, "formation_energy_eV_per_atom": -0.687, "structure_is_from": "the Materials Project"}], "energy_above_that_mixture_meV_per_atom": 34}, "notes_on_the_results": {"notes": ["The CsH in the mixture lies 7 meV per atom below a measured form, which is in space group Fm-3m (COD 9008622).", "The relaxed crystal is itself among the listed phases, one from Alexandria.", "No moments survive from a start with parallel spins.", "The band gap is indirect, from Γ to a point near k = (0.22, 0.22, 0). At their nearest, the two edges' k-points lie 0.24 Å⁻¹ apart. The least direct gap lies at Γ. Here k is in the reciprocal axes of the conventional cell."], "on_the_method": {"known_error": "On compounds with a large volume per atom in our tests, it missed measured formation enthalpies by 0.06 eV per atom and volumes by 1.7% on average. Its competing phases and elements may have used any of our builds. Put on one zero, their energies agreed within 0.13 meV per atom in nine of ten, but about one magnetic run in fifty ended in another state."}}, "run_times": {"relaxation_and_ground_state": ["The learned potential PET-MAD, first guess at the structure, which DFT may not use (22 atoms): 10 s on 4 vCPUs (AMD EPYC).", "r²SCAN+rVV10 single point, 2 runs (22 atoms): 4 s (80 k-points) and 6 s (3×3×3 k-mesh, spin-polarised) on 16 vCPUs.", "r²SCAN+rVV10 relaxation (22 atoms, 3×3×3 k-mesh, 5 steps): 4 s on 16 vCPUs (AMD EPYC).", "r²SCAN+rVV10 single point with band energies, 3 runs (22 atoms, 3×3×3 k-mesh): from 4 s (bands at 11 k-points) to 7 s (bands at 14 k-points) on 16 vCPUs, summing to 18 s.", "Together these used 9.2 vCPU-minutes."]}}